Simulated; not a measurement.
{"formula": "Li2MgPdO4", "space_group": "P2/m", "property": "relaxed structure and formation energy", "method": {"name": "r²SCAN", "program": "dft", "known_error": "On oxides and halides in our tests, it missed measured formation enthalpies by 0.07 eV per atom and volumes by 1% on average. Its competing phases and elements may have used any of our builds. Put on one zero, their energies agreed within 0.13 meV per atom in nine of ten, but about one magnetic run in fifty ended in another state."}, "notes": ["A learned potential took the relaxation's first steps, and DFT finished it. No distortion of lower symmetry was looked for, except any that an order of spins or orbitals brings, so the crystal may be unstable against one.", "The hull is built from a list of measured and predicted phases of these elements, in the same method. Most of those were relaxed by a learned potential and then loosely by DFT, which in a few left the potential's cell as it was.", "In our tests the cohesive energies of 22 transition metals missed by 0.4 eV per atom on average, and a compound carries its elements' errors in proportion.", "A label such as Li1 counts that element's sites, in the structure's order.", "The formation energy is relative to bcc Li, hcp Mg, fcc Pd (ferromagnetic in r²SCAN, unlike the real metal; the moments lower that metal by about 10 meV per Pd atom) and O₂ molecules.", "Our list of phases has no other structure of this formula, so none was compared.", "In our tests on compounds of Rh, Ir, Pd, Pt or Au with oxygen or a halogen, the gap in r²SCAN was typically 30 to 50% narrower than HSE06's, which may itself be too wide."], "structure": {"cell": {"a": 5.088, "b": 2.982, "c": 5.101, "beta": 108.72}, "sites": [["Li", "1a", 0, 0, 0], ["Li", "1f", 0, 0.5, 0.5], ["Mg", "1e", 0.5, 0.5, 0], ["Pd", "1g", 0.5, 0, 0.5], ["O", "2m", 0.2654, 0, 0.7551], ["O", "2n", 0.2715, 0.5, 0.2705]], "relaxed_in": "r²SCAN", "before_relaxation": {"source": "a calculated one from the Alexandria database", "space_group": "P2/m", "cell": {"a": 5.164, "b": 3.032, "c": 5.167, "beta": 108.66}, "sites": [["Li", "1a", 0, 0, 0], ["Li", "1f", 0, 0.5, 0.5], ["Mg", "1e", 0.5, 0.5, 0], ["Pd", "1g", 0.5, 0, 0.5], ["O", "2m", 0.2654, 0, 0.7569], ["O", "2n", 0.2715, 0.5, 0.2701]]}}, "values": {"formation_energy_eV_per_atom": -1.796, "energy_above_hull_meV_per_atom": 30, "cohesive_energy_eV_per_atom": 4.34, "band_gap_eV": 1.14, "gap_is_direct": false, "least_direct_gap_eV": 1.35, "density_g_per_cm3": 4.73, "volume_Å3_per_atom": 9.16, "magnetic_order": "none", "dimensions_of_bonding": 3, "is_polar": false, "nearest_neighbours_Å": {"Pd–O": 2.02, "Mg–O": 2.06, "Li–O": 2.08}, "neighbours": {"Li1": "6 O (2 at 2.11 and 4 at 2.19 Å) [LiO₆ octahedron, angles 86 to 94°]", "Li2": "6 O (2 at 2.08 and 4 at 2.15 Å) [LiO₆ octahedron, angles 87 to 93°]", "Mg": "6 O (4 at 2.06 and 2 at 2.07 Å) [MgO₆ octahedron, angles 86 to 94°]", "Pd": "6 O (4 at 2.02 and 2 at 2.03 Å) [PdO₆ octahedron, angles 85 to 95°]", "O1": "1 Pd at 2.03 Å, 2 Mg at 2.06 Å and 3 Li (1 at 2.11 and 2 at 2.15 Å)", "O2": "2 Pd at 2.02 Å, 1 Mg at 2.07 Å and 3 Li (1 at 2.08 and 2 at 2.19 Å)"}, "shortest_distances_of_other_pairs_Å": {"Li–Mg": 2.95, "Li–Pd": 2.95, "Li–Li": 2.95, "Mg–Pd": 2.95, "Mg–Mg": 2.98, "Pd–Pd": 2.98}, "lowest_mixture_of_other_formulas": [{"formula": "Li2PdO3", "space_group": "C2/m", "share_of_atoms": 0.75, "formation_energy_eV_per_atom": -1.443, "structure_is_from": "the Materials Project"}, {"formula": "MgO", "space_group": "Fm-3m", "share_of_atoms": 0.25, "formation_energy_eV_per_atom": -2.973, "structure_is_from": "the Materials Project"}], "energy_above_that_mixture_meV_per_atom": 30}, "notes_on_the_results": {"notes": ["Through its 6 O, Li1 shares edges with 6 Li, 4 Mg and 2 Pd, and corners with 6 Pd. Through its 6 O, Li2 shares edges with 6 Li, 2 Mg and 4 Pd, and corners with 6 Mg. Through its 6 O, Mg shares edges with 6 Li, 2 Mg and 4 Pd, and corners with 6 Li. Through its 6 O, Pd shares edges with 6 Li, 4 Mg and 2 Pd, and corners with 6 Li.", "No moments survive from a start with parallel spins.", "The band gap is indirect, from the zone-boundary point k = (0.5, 0, −0.5) to a point near k = (0.25, 0.29, 0.26). The least direct gap lies at the zone-boundary point k = (0.5, 0, −0.5). Here k is in the reciprocal axes of the conventional cell."]}, "run_times": {"relaxation_and_ground_state": ["The learned potential PET-MAD, first guess at the structure, which DFT may not use (8 atoms): 13 s on 4 vCPUs (AMD EPYC).", "r²SCAN single point, 2 runs (8 atoms): 9 s (120 k-points, spin-polarised) and 15 s (540 k-points) on 4 vCPUs (Intel Xeon).", "r²SCAN relaxation (8 atoms, 120 k-points, 6 steps): 12 s on 4 vCPUs (Intel Xeon).", "r²SCAN single point with band energies, 3 runs (8 atoms, 120 k-points): from 5 s (bands at 15 k-points) to 15 s (bands at 237 k-points) on 4 vCPUs (Intel Xeon), summing to 28 s.", "Together these used 5.1 vCPU-minutes."]}}